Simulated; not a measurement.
{"formula": "PON", "space_group": "I2_12_12_1", "property": "Seebeck coefficient against doping and temperature", "of": {"carriers": "holes"}, "method": {"name": "Boltzmann equation at a constant relaxation time, on r²SCAN's bands with spin–orbit coupling", "program": "The DFT code and BoltzTraP2 26.3.1", "known_error": "In our only tests with gaps over 1 eV in r²SCAN, on three oxides and TiCoSb, whose gaps reach 2.2 eV, it fell short of all 14 measured coefficients, typically by a third."}, "notes": ["BoltzTraP2 interpolated the bands from 212 k-points that symmetry leaves distinct, and misses further points near the edges by about 1 meV.", "Each mass is that of one parabolic band with as many holes and the same conductivity or Seebeck coefficient.", "The values without an axis are for grains of all orientations side by side.", "While one sign of carrier conducts, the coefficient depends on how the relaxation time changes with energy, and not on its length. The second set of values has scattering in proportion to the density of states, which in doped crystals missed measurements by more, nearly always falling short, and sometimes had the wrong sign.", "Doping only moves the Fermi level in the static crystal's bands, which is crude at 10²¹ per cm³. Phonon drag and polarons are left out, and whether the crystal can be so doped or so heated isn't calculated.", "The remaining notes are on the crystal's structure and ground state.", "The gap in r²SCAN is typically 20 to 30% too narrow, by our tests."], "caution": "Some of these results are doubtful; see the notes after them.", "values": {"net_doping_per_cm3": [1e+18, 1e+19, 1e+20, 1e+21], "seebeck_coefficient_microvolt_per_K": {"300 K": [592, 395, 205, 67], "600 K": [688, 490, 296, 127], "900 K": [751, 553, 356, 176]}, "seebeck_coefficient_with_scattering_by_density_of_states_microvolt_per_K": {"300 K": [536, 340, 156, 29], "600 K": [625, 427, 233, 65], "900 K": [679, 481, 285, 103]}, "seebeck_coefficient_by_axis_microvolt_per_K": {"a": {"300 K": [590, 392, 203, 62], "600 K": [680, 482, 286, 112], "900 K": [730, 532, 335, 148]}, "b": {"300 K": [594, 397, 208, 71], "600 K": [696, 499, 304, 140], "900 K": [770, 572, 376, 200]}, "c": {"300 K": [591, 394, 204, 65], "600 K": [683, 485, 290, 118], "900 K": [736, 537, 340, 155]}}, "conductivity_over_relaxation_time_1e18_per_ohm_m_s": {"300 K": [0.013, 0.13, 1.2, 11], "600 K": [0.011, 0.11, 1.1, 9.6], "900 K": [0.0095, 0.095, 0.93, 8.3]}, "conductivity_over_relaxation_time_by_axis_1e18_per_ohm_m_s": {"a": {"300 K": [0.011, 0.11, 1.0, 8.5], "600 K": [0.0091, 0.091, 0.89, 7.4], "900 K": [0.0072, 0.072, 0.71, 6.0]}, "b": {"300 K": [0.017, 0.17, 1.6, 15], "600 K": [0.015, 0.15, 1.5, 14], "900 K": [0.014, 0.14, 1.4, 13]}, "c": {"300 K": [0.01, 0.1, 1.0, 8.5], "600 K": [0.009, 0.09, 0.89, 7.5], "900 K": [0.0073, 0.073, 0.72, 6.2]}}, "fermi_level_below_the_valence_band_top_eV": {"300 K": [-0.11, -0.05, 0.02, 0.15], "600 K": [-0.29, -0.17, -0.04, 0.13], "900 K": [-0.49, -0.31, -0.13, 0.08]}, "conductivity_mass_in_electron_masses": {"300 K": [2.2, 2.2, 2.3, 2.7], "600 K": [2.5, 2.5, 2.6, 2.9], "900 K": [3.0, 3.0, 3.0, 3.4]}, "seebeck_mass_in_electron_masses": {"300 K": [2.1, 2.2, 2.2, 2.3], "600 K": [2.3, 2.3, 2.3, 2.4], "900 K": [2.4, 2.4, 2.5, 2.6]}, "highest_power_factor_over_relaxation_time_1e10_W_per_m_K2_s": {"300 K": 5.9, "600 K": 16, "900 K": 26}, "doping_at_that_power_factor_per_cm3": {"300 K": 3e+20, "600 K": 8e+20, "900 K": 1e+21}, "seebeck_coefficient_at_that_power_factor_microvolt_per_K": {"300 K": 137, "600 K": 141, "900 K": 176}, "gap_of_these_bands_eV": 5.81}, "structure": {"cell": {"a": 4.449, "b": 4.777, "c": 7.024}, "sites": [["P", "4c", 0, 0.25, 0.1391], ["O", "4b", 0.25, 0.3749, 0], ["N", "4a", 0.144, 0, 0.25]], "relaxed_in": "r²SCAN", "starting_structure": "a calculated one from the Materials Project"}, "ground_state": {"method": "r²SCAN", "program": "dft", "energy_above_hull_meV_per_atom": 0, "magnetic_order": "none"}, "notes_on_the_results": {"notes": ["The bands have a gap of 5.81 eV, against a gap of 5.81 eV without spin–orbit coupling.", "Within 0.3 eV of their top, the valence bands have maxima at the zone-boundary point k = (0, 0, 1) (one valley). Here k is in the reciprocal axes of the conventional cell. Valleys with a barrier of under 15 meV between them count as one.", "The highest power factor is sought among the dopings of 10¹⁷ to 10²¹ per cm³ that give the coefficient the carriers' own sign, and leave the Fermi level within 0.5 eV of the gap. At 900 K it is still rising at one of those limits."]}, "run_times": {"this_property": ["r²SCAN+SOC single point with band energies, 2 runs (6 atoms, 5×5×5 k-mesh): 5 s (bands at 141 k-points) and 8 s (bands at 102 k-points) on 16 vCPUs.", "r²SCAN+SOC single point with band energies (6 atoms, 5×5×5 k-mesh, bands at 9 k-points): 8 s on 4 vCPUs (AMD EPYC).", "BoltzTraP2, band interpolation and Boltzmann transport (6 atoms, 10 bands, 212 irreducible k-points): 9 s on 4 vCPUs (AMD EPYC).", "BoltzTraP2, band interpolation and search for valleys (6 atoms, 10 bands, 212 irreducible k-points): 5 s on 4 vCPUs (AMD EPYC).", "Together these used 4.9 vCPU-minutes."]}}